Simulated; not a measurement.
{"fragment": "CH3NCCH2", "formula": "C3H5N", "face": "Al₃Sc(111)", "about": "Part of a network of reactions for the thermal atomic layer deposition of Al3Sc on itself. The slab was cut from the crystal at rev-vdW-DF2's lattice (a = 4.094 Å), and is 7.3 Å thick, with its lowest 50% of atoms held and Al and Sc outermost. In rev-vdW-DF2 it had the lowest surface energy of 9 endings of 5 low-index faces that aren't polar, each in its smallest cell, at chemical potentials midway between those of the film's equilibria with its two neighbouring solids. In rev-vdW-DF2's tests of this slab with Cl, CO and an adatom, a finer k-mesh than the energies' moved an energy of adsorption by up to 0.03 eV (2.3%), a wider cell (where the site was the same) by 0.04 eV (2.8%), and more held layers by 0.11 eV (7.6%), where the percentages are of those energies' mean size.", "method": "Plane-wave PAW DFT. rev-vdW-DF2 made the structures and vibrations, from starts that learned potentials proposed, and r²SCAN+rVV10, optB88-vdW and RPBE are single points on those structures. optB88-vdW is close kin to rev-vdW-DF2, so their agreement shows little, and RPBE has no dispersion, so it binds large fragments too weakly. A star marks what is adsorbed. Each fragment is alone in its cell on a clean face, where a film that grows is crowded and rough. Energies are electronic, with no zero-point energy unless they say so. The slab is Al48Sc16, with its lowest 32 atoms held, in a cell of 1.16 nm² by 25 Å, with a dipole correction. Its k-mesh is 2×2 shifted for structures and 3×3 shifted for energies, which are extrapolated from a Gaussian smearing of 0.2 eV. Each energy had a search for lower electronic states. rev-vdW-DF2's also tested for a magnet, and the other methods have spin only where it found one. Free molecules and solids were relaxed in rev-vdW-DF2 too, in cells and meshes of their own, and each method has one cutoff for them and the slab. Atoms count as bonded within 1.22 times the sum of their covalent radii plus 0.1 Å, and hollows of different stacking aren't told apart. Wavenumbers are with the slab held still, so by the reduced mass the stretch of a bond to one of its atoms is too low, by up to about half where that atom is much the lighter.", "search": "The learned potential PET-MAD relaxed 112 starts, which were made by docking it at random sites. It then tried 64 changes to the lowest. Another learned potential relaxed 144 more starts. DFT relaxed 2 of the proposed structures.", "known_errors": ["Against 9 binding energies of H, O and small molecules on Ru, Rh and Ir, derived from measurements, the mean absolute error was 0.33 eV (29% of the mean size) in rev-vdW-DF2, 0.49 (43%) in r²SCAN+rVV10, 0.33 (29%) in optB88-vdW and 0.29 (25%) in RPBE. In rev-vdW-DF2, all of them were too strong. RPBE's error is mostly that of NH₃ and two alkanes, which it binds too weakly or not at all. In rev-vdW-DF2, 7 differences between them of over 0.2 eV (0.61 on average) were 25% off, and 100% had the right sign. So rev-vdW-DF2 missed our pass mark (0.2 eV and 25%, with differences under 50% off and 85% right in sign). Trends between faces are barely tested. No measured case had a halogen, a precursor or a large ligand, or was on Mo or a compound.", "A random 75 early fragments were searched again, about three times as hard and from another seed. In rev-vdW-DF2 that found a state over 0.1 eV lower (3% of a mean formation energy) in 6 of them, by at most 0.8 eV. The larger ones among them had had about 50 to 65 starts on PET-MAD, where later ones have 112."], "adsorption_energy_eV": {"reaction": "CH3NCCH2(g) → CH3NCCH2*", "rev-vdW-DF2": -2.56, "r²SCAN+rVV10": -2.73, "optB88-vdW": -2.6, "RPBE": -1.4, "range": "1.33 eV, 57% of their mean size (0.17 eV without RPBE)", "signs": "agree"}, "formation_energy_eV": {"reaction": "3 CH4(g) + NH3(g) → CH3NCCH2* + 5 H2(g)", "rev-vdW-DF2": 2.55, "r²SCAN+rVV10": 2.96, "optB88-vdW": 2.42, "RPBE": 3.97, "range": "1.55 eV, 52% of their mean size (0.54 eV without RPBE)", "signs": "agree"}, "desorption": {"about": "Whole, by detailed balance with an ideal gas, assuming that every collision sticks with no barrier, on 15 sites a nm². It may react sooner. The adsorbate's atoms vibrate harmonically on a rigid slab, with imaginary modes and those under 50 cm⁻¹ raised to that, which understates the entropy of what is loosely bound.", "°C": [200, 300, 400], "rev-vdW-DF2_zero_point_change_on_adsorbing_eV": 0.07, "free_energy_of_adsorption_at_10_Pa_eV": {"rev-vdW-DF2": [-1.11, -0.82, -0.53], "r²SCAN+rVV10": [-1.28, -0.99, -0.7], "optB88-vdW": [-1.16, -0.87, -0.58], "RPBE": [0.05, 0.34, 0.63]}, "log10_rate_constant_per_s": {"rev-vdW-DF2": [-7.8, -3.2, 0.0], "r²SCAN+rVV10": [-9.6, -4.7, -1.3], "optB88-vdW": [-8.3, -3.6, -0.4], "RPBE": [4.5, 7.0, 8.7], "range": [14.1, 11.7, 10.0], "range_without_RPBE": [1.8, 1.5, 1.3]}}, "in_rev-vdW-DF2": {"bonded": "C to 1 Sc; C to 1 Al and 1 Sc; N to 1 Al and 1 Sc", "bonds_to_the_slab_Å": {"C1–Sc(s)": [2.77], "C4–Al(s)": [2.04], "C4–Sc(s)": [2.3], "N5–Al(s)": [1.93], "N5–Sc(s)": [2.37]}, "own_bonds_Å": {"C1–H2": 1.09, "C1–H3": 1.09, "C1–C4": 1.38, "C4–N5": 1.39, "N5–C6": 1.47, "C6–H7": 1.1, "C6–H8": 1.1, "C6–H9": 1.1}, "bader_charge_e": -1.58, "bader_charges_e": {"C1": -0.2, "H2": 0.03, "H3": 0.01, "C4": -0.33, "N5": -1.42, "C6": 0.3, "H7": 0.02, "H8": 0.01, "H9": -0.0}, "work_function_eV": {"clean": 4.43, "with_it": 4.02}, "d_band_centre_of_the_bonded_atoms_when_clean_eV": 1.95, "largest_move_of_a_slab_atom_Å": 0.22, "wavenumbers_cm-1": "104 125 156 215 239 270 298 353 477 644 716 809 907 1012 1080 1147 1176 1331 1397 1423 1443 1474 2896 2956 3000 3008 3084", "poses_and_their_eV_above_it_on_the_structures_mesh": [["C to 1 Sc; C to 1 Al and 1 Sc; N to 1 Al and 1 Sc", 0.0], ["C to 1 Sc; C to 1 Al and 1 Sc; N to 1 Al and 1 Sc", 0.04]], "structure_Å": "C1 0.00 0.00 2.26; H2 0.74 -0.08 3.06; H3 -0.57 0.93 2.26; C4 -0.43 -1.06 1.49; N5 0.21 -2.29 1.49; C6 1.04 -2.66 2.65; H7 0.44 -2.60 3.57; H8 1.40 -3.69 2.52; H9 1.92 -2.01 2.76; Sc(s) 1.23 -0.84 -0.08; Al(s) -1.78 -0.82 -0.03; Al(s) -0.25 -3.48 0.04"}, "run_times": ["a search for a fragment's poses with the learned potential PET-MAD (73 atoms): 614 s on 16 vCPUs (AMD EPYC).", "relaxations with a learned potential, and not DFT (73 atoms): 43 s on one shared H100.", "rev-vdW-DF2 relaxation of a slab, 3 runs (64 to 73 atoms): 17 to 100 s each on 16 vCPUs (AMD EPYC).", "rev-vdW-DF2 single point on a slab, with a search for lower electronic states, 3 runs (64 to 73 atoms): 14 to 218 s each on 16 vCPUs (AMD EPYC).", "r²SCAN+rVV10 single point on a slab, with a search for lower electronic states, 2 runs (64 to 73 atoms): 59 to 75 s each on 16 vCPUs (AMD EPYC).", "optB88-vdW single point on a slab, with a search for lower electronic states, 2 runs (64 to 73 atoms): 23 to 56 s each on 16 vCPUs (AMD EPYC).", "RPBE single point on a slab, with a search for lower electronic states, 2 runs (64 to 73 atoms): 12 to 43 s each on 16 vCPUs (AMD EPYC).", "rev-vdW-DF2 force constants of an adsorbate by finite differences in the DFT code, 2 runs (73 atoms): 428 to 445 s each on 16 vCPUs (AMD EPYC, Intel Xeon)."]}